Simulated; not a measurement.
{"formula": "La3PuO8", "space_group": "Cmcm", "property": "magnetic ground state among collinear orders", "method": {"name": "r²SCAN", "program": "dft", "known_error": "On compounds of Ce, Yb and the actinides in our tests, it told rightly whether a magnet has a net moment or is an antiferromagnet in 29 of 41, and gave moments to 30 of 43 that have no magnetic order."}, "notes": ["The moments are spins alone, and a site's is that within a sphere whose radius is about 0.4 of its atom's shortest bond.", "A label such as O1 counts that element's sites, in the structure's order.", "The values with spin–orbit coupling rest on a further run, with no atom moved and the spins started along c. All the others leave it out. A small change in an actinide's spin doesn't show that the coupling matters little.", "A partly filled 5f shell has several states in r²SCAN, and a calculation can end in one that is up to 0.1 eV per atom above the lowest, with another gap and another ranking of the magnetic orders.", "The moments on plutonium are the spins alone, without the orbital moment, which opposes the spin and is usually as large or larger. The real moments on plutonium, and their order, may be quite different, or they may vanish.", "r²SCAN puts the filled 5f levels of plutonium too high and the empty ones too low, so the real gap may be much wider than r²SCAN's, as it was by 1.5 to 2 eV in our tests of three dioxides.", "With spin–orbit coupling a gap in r²SCAN is usually too narrow, so it needn't be nearer the real one than the gap without."], "caution": "Some of these results are doubtful; see the notes after them.", "structure": {"cell": {"a": 8.903, "b": 12.454, "c": 6.422}, "sites": [["La", "4c", 0, 0.1027, 0.25], ["La", "8g", 0.218, 0.3921, 0.25], ["Pu", "4c", 0, 0.6852, 0.25], ["O", "4c", 0, 0.5262, 0.25], ["O", "4c", 0, 0.8429, 0.25], ["O", "8e", 0.1614, 0, 0], ["O", "8f", 0, 0.3067, 0.0573], ["O", "8g", 0.2274, 0.6941, 0.25]], "relaxed_in": "r²SCAN", "starting_structure": "a guess, made by putting other elements into another crystal's structure, and relaxing or resizing it with learned potentials"}, "values": {"magnetic_order": "antiferromagnetic", "kind_of_order_is_decided_in_this_method": true, "net_moment_μB_per_formula_unit": 0.0, "site_moments_μB": {"Pu": [1.14, -1.14], "O1": [0.06, -0.06], "O2": [0.06, -0.06], "O4": [0.06, -0.06], "O5": [0.06, -0.06]}, "with_spin_orbit": {"sizes_of_spin_moments_μB": {"Pu": 1.05}}, "without_it_on_the_same_k_points": {"sizes_of_spin_moments_μB": {"Pu": 1.14}}, "list_of_orders": [{"order": "the ground state's order (spins opposed in half of the Pu–Pu pairs at 5.62 Å and half at 5.72 Å)", "energy_meV_per_magnetic_atom": -2.8}, {"order": "parallel spins", "energy_meV_per_magnetic_atom": 0}, {"order": "spins opposed in all of the Pu–Pu pairs at 5.62 Å and none at 5.72 Å", "energy_meV_per_magnetic_atom": 0.1}, {"order": "spins opposed in none of the Pu–Pu pairs at 5.62 Å and half at 5.72 Å", "energy_meV_per_magnetic_atom": 0.1}]}, "ground_state": {"method": "r²SCAN", "program": "dft", "energy_above_hull_meV_per_atom": 0}, "notes_on_the_results": {"notes": ["By their coarse meshes of k-points, the list's energies can be several meV off.", "Spins are opposed in half of the Pu–Pu pairs at 5.62 Å and in half at 5.72 Å.", "This is the lowest state found from eight collinear starts. The list's distances and energies, per Pu, are from rougher runs with fewer k-points, on the structure relaxed from parallel spins. With the full k-points, and relaxed only where that promised a gain, this state lies 2.7 meV per Pu below parallel spins. Relaxing this order promised next to no gain, so its structure is the one to which the parallel start relaxed. The list leaves out further states, from +0.1 up.", "The ground state's band edges weren't searched for again with spin–orbit coupling, so its gap with that may be too wide."]}}